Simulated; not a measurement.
{"formula": "CaTi4(PO4)6", "space_group": "R-3", "property": "surface energy and band edges", "of": {"face": "(0 1 -1 2)", "termination": "P, with O at 0.40 Å beneath it as cut"}, "method": {"name": "r²SCAN on a slab", "program": "dft"}, "notes": ["The cut parts a slightly buckled plane of atoms, and a face that ends in the whole plane can have very different values.", "The cut breaks 5.4 P–O (1.53 to 1.54 Å) and 5.4 Ti–O (1.87 to 1.97 Å) bonds per nm², for the two new faces together.", "The slab is bare and stoichiometric. A learned potential (PET-OMat) chose its cut and starting positions, from which r²SCAN relaxed it.", "The remaining notes are on the crystal's structure and ground state.", "In a wide-gap oxide of Ti, V, Nb, Ta, Mo or W, the gap in r²SCAN is typically 0 to 15% below the measured edge of absorption, by our tests."], "caution": "Some of these results are doubtful; see the notes after them.", "structure": {"cell": {"a": 8.402, "c": 22.045}, "sites": [["Ca", "3a", 0, 0, 0], ["Ti", "6c", 0, 0, 0.1479], ["Ti", "6c", 0, 0, 0.3583], ["P", "18f", 0.0055, 0.2873, 0.7477], ["O", "18f", 0.0015, 0.812, 0.1929], ["O", "18f", -0.0089, 0.8171, 0.9135], ["O", "18f", 0.0666, 0.2134, 0.6949], ["O", "18f", 0.0672, 0.2165, 0.4047]], "relaxed_in": "r²SCAN", "starting_structure": "a calculated one from the Materials Project", "slab": {"atoms": 70, "thickness_A": 12.1, "surface_cell": {"a": 8.4, "b": 8.81, "gamma": 90.0}}}, "values": {"surface_energy_J_per_m2": null, "ionisation_energy_eV": null, "electron_affinity_eV": null}, "ground_state": {"method": "r²SCAN", "program": "dft", "energy_above_hull_meV_per_atom": 0, "magnetic_order": "none"}, "notes_on_the_results": {"notes": ["More than 3.5 Å below the face, neighbouring atoms move 1.0 Å against each other as the slab relaxes, so it may no longer be a piece of this crystal. So its figures are unreliable, and none is given as a value."], "on_the_method": {"known_error": "None applies, since it gives no value."}}, "run_times": {"this_property": ["The learned potential PET-OMat, first guess at the structure, which DFT may not use (35 atoms): 9 s on 4 vCPUs (Intel Xeon).", "The learned potential PET-OMat, screening and relaxations of candidate slabs, 4 runs: from 2.5 min (at most 128 atoms, 1 face) to 12 min (at most 128 atoms, 9 faces) on 16 vCPUs (AMD EPYC), summing to 31 min.", "r²SCAN relaxation in a fixed cell, 7 runs (4 k-points, cell with vacuum): from 22 s (70 atoms, 10 steps) to 2.2 min (175 atoms, 7 steps) on 16 vCPUs (AMD EPYC), summing to 6.3 min.", "r²SCAN single point, 12 runs: from 7 s (70 atoms, 4 k-points, cell with vacuum) to 6.0 min (105 atoms, 49 k-points, cell with vacuum) on 16 vCPUs (AMD EPYC), summing to 13 min.", "r²SCAN single point, 4 runs: from 28 s (70 atoms, 4 k-points, cell with vacuum) to 34 s (35 atoms, 36 k-points) on 4 vCPUs (AMD EPYC), summing to 2.0 min.", "r²SCAN single point with band energies, 3 runs (cell with vacuum): from 37 s (105 atoms, 9 k-points, bands at 8 k-points) to 3.3 min (175 atoms, 6 k-points, bands at 17 k-points) on 16 vCPUs (AMD EPYC), summing to 4.5 min.", "r²SCAN single point with band energies (35 atoms, 16 k-points, bands at 1 k-point): 8 s on 4 vCPUs (AMD EPYC).", "HSE06 single point with band energies (35 atoms, 16 k-points, bands at 1 k-point): 29 s on 16 vCPUs (AMD EPYC).", "HSE06 single point, 3 runs (cell with vacuum): from 43 s (70 atoms, 4 k-points) to 2.0 min (105 atoms, 2 k-points) on 16 vCPUs (AMD EPYC), summing to 3.5 min.", "Together these used 16 vCPU-hours.", "These runs were for 5 cuts of its faces together."]}}